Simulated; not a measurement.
{"formula": "Sr2(CN2)Cl2", "space_group": "C2/m", "property": "point defect", "of": {"defect": "Co on Sr's site"}, "method": {"name": "r²SCAN supercell at one k-point, searched from several starting structures in PBEsol, corrected for its size, and set against HSE06's band edges", "program": "VASP 6.6.1, with our DFT code for the band edges and the permittivity, our DFT code for the search for higher spins, and pydefect 0.10.1 for the correction", "known_error": "Twenty-nine levels of Ti to Cu, nearly all in tetrahedral semiconductors, were 0.2 eV from measured ones on average, but both in gaps of over 3.5 eV were 0.8 too high; formation energies were 0.5 eV off for Schottky and Frenkel pairs, nearly all in halides, and a like calculation of neutral oxygen vacancies was 0.8 eV off."}, "notes": ["Charges from +3 to −3 were calculated, in a supercell of 56 atoms whose images lie 11.2 Å apart. There, at one mean-value k-point, away from Γ, VASP relaxed 41 defect structures with PBEsol, and then, with r²SCAN, the best at each charge that the defect held. A relaxation stops, often at its first step in the second functional, once it is predicted to gain under 4 meV more in the first or 8 meV in the second, and that gain is counted. One that runs out of steps may have up to 50 meV left. The size correction (after Kumagai and Oba) uses a static permittivity of 6.3 to 7.9 by axis.", "Cl₂ and N₂ are taken as no richer than at 1000 K and 1 bar, and all else is at 0 K.", "The remaining notes are on the crystal's structure and ground state.", "The gap in r²SCAN is typically 20 to 30% too narrow, by our tests."], "caution": "Some of these results are doubtful; see the notes after them.", "values": {"host_band_gap_eV": 5.46, "stable_charges": [1, 0, -1, -2, -3], "further_charges_may_be_stable": true, "transition_levels": [{"charges": "+1/0", "above_valence_band_eV": 0.74, "below_conduction_band_eV": 4.72}, {"charges": "0/-1", "above_valence_band_eV": 3.23, "below_conduction_band_eV": 2.23}, {"charges": "-1/-2", "above_valence_band_eV": 5.07, "below_conduction_band_eV": 0.39}, {"charges": "-2/-3", "above_valence_band_eV": 5.34, "below_conduction_band_eV": 0.12}], "formation_energy_with_fermi_level_at_valence_band_top_eV": {"+1": 2.74, "0": 3.48, "-1": 6.71, "-2": 11.78, "-3": 17.12}, "formation_energy_with_fermi_level_in_mid_gap_eV": 3.48, "growth_for_these_energies": {"favours_the_defect": "most", "chemical_potentials_from_elements_at_0_K_eV": {"Co": 0.0, "Sr": -2.13}, "in_equilibrium_with": ["elemental C", "elemental Co", "N₂ gas at 1000 K and 1 bar", "solid SrCl₂ from the Materials Project"]}, "unpaired_electrons": {"+1": 4, "0": 3, "-1": 2, "-2": 1, "-3": 2}, "capture_of_a_carrier": {"charge_before": -1, "captures": "hole", "zero_phonon_line_eV": 3.23, "relaxation_energy_eV": 0.76, "mean_phonon_energy_meV": 88, "huang_rhys_factor": null, "classical_barrier_to_nonradiative_capture_eV": null, "emission_peak_if_radiative_eV": 2.47, "emission_width_at_300_K_eV": 0.63}}, "structure": {"cell": {"a": 9.655, "b": 4.267, "c": 7.275, "beta": 97.98}, "sites": [["Sr", "4i", 0.3179, 0, 0.2284], ["C", "2a", 0, 0, 0], ["N", "4i", 0.1151, 0, 0.946], ["Cl", "4i", 0.37, 0, 0.6488]], "relaxed_in": "r²SCAN", "starting_structure": "a measured one from the Crystallography Open Database"}, "ground_state": {"method": "r²SCAN", "program": "our DFT code", "energy_above_hull_meV_per_atom": 0, "magnetic_order": "none"}, "notes_on_the_results": {"notes": ["Aligned by the mean electrostatic potential, HSE06's valence-band top lies 0.54 eV below r²SCAN's, and its conduction-band bottom 0.16 eV above r²SCAN's, whose gap is 4.76 eV with the supercell's settings. Unless it is said below, a deep level stays put while those edges move, so its depth changes by that edge's shift.", "At a charge of +1, with four unpaired electrons and 76% of the atoms' spin on one Co, it has 3 N at 1.89 to 1.95 Å and 2 Cl at 3.11 to 3.18 Å, where Sr had 3 N at 2.62 Å and 4 Cl at 3.02 Å (of which 2 Cl are now 3.43 to 4.03 Å away), and lies 0.8 Å off the site. At a charge of 0, with three unpaired electrons and 92% of the atoms' spin on one Co, it has 3 N at 2.00 Å, where Sr had 3 N at 2.62 Å and 4 Cl at 3.02 Å (of which 4 Cl are now 3.32 to 4.04 Å away), and lies 0.9 Å off the site. At a charge of −1, with two unpaired electrons and 97% of the atoms' spin on one Co, it has 3 N at 2.02 to 2.06 Å, where Sr had 3 N at 2.62 Å and 4 Cl at 3.02 Å (of which 4 Cl are now 3.46 to 4.35 Å away), and lies 1.1 Å off the site. At a charge of −2, with one unpaired electron and 88% of the atoms' spin on one Co, it has 2 N at 1.89 Å, 2 C at 2.05 Å and 1 Cl at 3.19 Å, where Sr had 3 N at 2.62 Å and 4 Cl at 3.02 Å (of which 1 N is now 3.10 Å away and 3 Cl are now 4.39 to 4.69 Å away), and lies 1.7 Å off the site. At a charge of −3, with two unpaired electrons and 89% of the atoms' spin on one Co, it has 2 C at 1.93 Å, 2 N at 1.95 Å and 1 Cl at 3.16 Å, where Sr had 3 N at 2.62 Å and 4 Cl at 3.02 Å (of which 1 N is now 3.24 Å away and 3 Cl are now 4.46 to 4.73 Å away), and lies 1.7 Å off the site.", "Where a closed shell's last filled and first empty orbitals lay close in energy and were at least partly localised, our DFT code relaxed it in r²SCAN both without spin and as a triplet. For the charge of +3, where they lay 0.01 eV apart, the triplet puts a hole into the valence band, and so isn't counted as a state of the defect; its total energy is 0.45 eV lower than the closed shell's. With the true, wider gap the defect might hold such a triplet, so the spin at +3 is unsure in r²SCAN. For the charge of −3, where they lay 0.71 eV apart, the triplet was then relaxed in VASP too, and there it lies 0.46 eV lower than the closed shell, and so takes its place. No state with opposed spins and no net moment was sought.", "For the charge of +3 the higher spin is passed over only for how its spread carriers are counted. With the true, wider gap the defect might hold them otherwise than in r²SCAN, and that spin might then be the lower. So the energy at a charge of +3 turns on that, and isn't settled.", "At a charge of −1 the defect can capture a hole from the valence-band top, which frees 3.23 eV. The atoms then move, by 3.3 amu^½ Å in mass-weighted distance, and give 0.76 eV to phonons, so the emission peaks at 2.47 eV. Of that relaxation, 0.35 eV is the correction for the cell's size, mostly for the ions' polarisation beyond it. The motion and its forces are only those within the cell. By the forces that set off that motion, the phonons' mean energy is 88 meV. That makes the band 0.61 eV wide at half its height in the cold, and 0.63 eV at 300 K. The classical barrier to capture and the Huang–Rhys factor are too sensitive to the small forces that were left on the initial structure to be given. Any error in HSE06's gap passes into these energies. Stiff modes rule the phonons' mean energy, and far softer ones the atoms' motion, so a Huang–Rhys factor made from that energy couldn't be trusted. This isn't the light of a transition within Co's own d or f shells, which wasn't calculated. The hole is taken from its band's edge, though by this method it first traps itself in this crystal, by 0.67 eV, which would lower the zero-phonon line by as much. In our tests in GaN, this method's emission peaks were 0.15 to 0.9 eV too low.", "At a charge of −3 at least one starting structure didn't settle, or rearranged the whole cell, and is left out. Where Co has a partly filled d or f shell, its levels are less sure, since r²SCAN misplaces such a shell. At a charge of +3 a state with two unpaired electrons lay lowest in PBEsol, but had some of its charge in a band. So the one that was kept, with no unpaired electrons, may be an excited state, and that charge more stable than it seems. That near the conduction-band bottom, and at so high a charge, (−2/−3) may not lie in the gap at all, given the error of the correction for the cell's size.", "This method gives each carrier all of its band edge's move from r²SCAN to HSE06, or none of it, though a carrier may really take a part. Carriers that several atoms near the defect share are given none, which may leave the calculated state too low at a charge of +3, +2 and +1. So the energy at a charge of +3 or +2 turns on that, and isn't settled.", "These numbers aren't settled, and are only for information. With the Fermi level at the valence-band top, the formation energy came out at 3.63 eV at a charge of +3 and 3.29 eV at +2.", "The size correction reaches 2.3 eV, so the energy at a charge of −3 is less sure. The level (−2/−3) lies inside r²SCAN's own conduction band, and would leave the gap if it moved with that edge to HSE06's. By this method, the last hole at a charge of +1 is bound hardly more deeply, if at all, than one that traps itself in the perfect crystal, which gains 0.67 eV with its self-interaction avoided. So it may belong or pass to the host, and that charge may not be stable. By this method, the last electron at a charge of −2 and −3 is bound hardly more deeply, if at all, than one that traps itself in the perfect crystal, which gains 0.72 eV with its self-interaction avoided. So it may belong or pass to the host, and those charges may not be stable. Only the nearest neighbours are listed, so longer bonds may be left out. HSE06 often makes so wide a gap too narrow, by a few tenths of an eV or, in the widest, by over 2 eV, so levels may lie further from one edge or both than is given, and one just inside the true gap may be missed. The edges' error also passes into the formation energies of charged states, and of those with a shallow or localised carrier."]}, "run_times": {"this_property": ["Our DFT code, r²SCAN single point (7 atoms, 72 k-points): 5 s on 4 vCPUs (AMD EPYC).", "Our DFT code, HSE06 single point with band energies (7 atoms, 36 k-points, bands at 3 k-points): 30 s on 16 vCPUs (Intel Xeon).", "Our DFT code, r²SCAN single point with band energies (7 atoms, 162 k-points, bands at 4 k-points): 5 s on 4 vCPUs (AMD EPYC).", "Our DFT code, r²SCAN DFPT Γ-point phonons, permittivity and Born charges with their ground state (7 atoms, 72 k-points, further k-points of its own for the field's response): 8 s on 16 vCPUs (AMD EPYC).", "pydefect, finite-size charge corrections, 49 runs: 2 to 4 s each on 4 vCPUs, summing to 1.9 min.", "Our DFT code, r²SCAN relaxation of a supercell's atoms, to compare its spins, 4 runs (56 atoms, 1 k-point): from 36 s (2 steps) to 2.4 min (spin-polarised, 2 steps) on 4 vCPUs, summing to 6.2 min.", "Its runs, timed or not, include those on the perfect crystal, and any on an element, but not those behind its hull of competing phases."]}}